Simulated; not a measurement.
{"formula": "DySI", "space_group": "Pmmn", "property": "Seebeck coefficient against doping and temperature", "of": {"carriers": "electrons"}, "method": {"name": "Boltzmann equation at a constant relaxation time, on HSE06's bands without spin–orbit coupling, as our own script fitted them to its levels and r²SCAN's", "program": "Our DFT code and BoltzTraP2 26.3.1", "known_error": "In our only tests with gaps over 1 eV in r²SCAN, on three oxides and TiCoSb, whose gaps reach 2.2 eV, it fell short of all 14 measured coefficients, typically by a third. Those tests were with spin–orbit coupling. Our checks add no k-points between the lines that a note describes, so a value can occasionally be off by several times what they show, above all where many bands cross near an edge, as in a supercell."}, "notes": ["Each mass is that of one parabolic band with as many electrons and the same conductivity or Seebeck coefficient.", "The values without an axis are for grains of all orientations side by side.", "While one sign of carrier conducts, the coefficient depends on how the relaxation time changes with energy, and not on its length. The second set of values has scattering in proportion to the density of states, which in doped crystals missed measurements by more, nearly always falling short, and sometimes had the wrong sign.", "Doping only moves the Fermi level in the static crystal's bands, which is crude at 10²¹ per cm³. Phonon drag and polarons are left out, and whether the crystal can be so doped or so heated isn't calculated.", "The remaining notes are on the crystal's structure and ground state.", "Dy is calculated as trivalent, with its 4f electrons held in the core, so their moment and levels are left out. Its PAW file is pslibrary's, regenerated with an added f projector that was set by agreement with VASP.", "The gap in r²SCAN+rVV10 is usually too narrow, but the 4f levels that are left out, above all Pr's and Tb's, can really lie inside a wide gap, and make the real one narrower still.", "With spin–orbit coupling a gap in r²SCAN+rVV10 is usually too narrow, so it needn't be nearer the real one than the gap without.", "The ground state's values with spin–orbit coupling are our DFT code's without it, plus the changes that VASP finds in r²SCAN, since our DFT code can't add it with our PAW files that hold 4f electrons in the core."], "caution": "Some of these results are doubtful; see the notes after them.", "values": {"net_doping_per_cm3": [1e+18, 1e+19, 1e+20, 1e+21], "seebeck_coefficient_microvolt_per_K": {"300 K": [-611, -417, -250, -113], "600 K": [-747, -549, -354, -171], "900 K": [-793, -594, -397, -203]}, "seebeck_coefficient_with_scattering_by_density_of_states_microvolt_per_K": {"300 K": [-450, -255, -91, -83], "600 K": [-625, -428, -244, -137], "900 K": [-725, -527, -336, -180]}, "seebeck_coefficient_by_axis_microvolt_per_K": {"a": {"300 K": [-584, -390, -225, -106], "600 K": [-731, -533, -340, -164], "900 K": [-784, -585, -388, -197]}, "b": {"300 K": [-682, -487, -305, -129], "600 K": [-778, -580, -382, -186], "900 K": [-812, -613, -414, -215]}, "c": {"300 K": [-572, -377, -203, -59], "600 K": [-678, -479, -284, -99], "900 K": [-716, -517, -320, -123]}}, "conductivity_over_relaxation_time_1e18_per_ohm_m_s": {"300 K": [0.029, 0.28, 2.6, 22], "600 K": [0.023, 0.23, 2.3, 22], "900 K": [0.022, 0.22, 2.2, 22]}, "conductivity_over_relaxation_time_by_axis_1e18_per_ohm_m_s": {"a": {"300 K": [0.047, 0.46, 3.9, 28], "600 K": [0.032, 0.32, 3.1, 28], "900 K": [0.029, 0.29, 2.8, 27]}, "b": {"300 K": [0.026, 0.26, 2.7, 31], "600 K": [0.031, 0.31, 3.1, 33], "900 K": [0.033, 0.33, 3.3, 34]}, "c": {"300 K": [0.013, 0.13, 1.1, 5.9], "600 K": [0.0068, 0.068, 0.64, 4.4], "900 K": [0.0046, 0.046, 0.45, 3.4]}}, "fermi_level_above_the_conduction_band_bottom_eV": {"300 K": [-0.1, -0.04, 0.03, 0.12], "600 K": [-0.29, -0.17, -0.05, 0.1], "900 K": [-0.5, -0.32, -0.14, 0.07]}, "conductivity_mass_in_electron_masses": {"300 K": [0.99, 1.0, 1.1, 1.3], "600 K": [1.2, 1.2, 1.2, 1.3], "900 K": [1.3, 1.3, 1.3, 1.3]}, "seebeck_mass_in_electron_masses": {"300 K": [2.5, 2.6, 3.1, 4.2], "600 K": [3.6, 3.6, 3.6, 3.7], "900 K": [3.4, 3.4, 3.4, 3.3]}, "highest_power_factor_over_relaxation_time_1e10_W_per_m_K2_s": {"300 K": 28, "600 K": 63, "900 K": 89}, "doping_at_that_power_factor_per_cm3": {"300 K": 8e+20, "600 K": 1e+21, "900 K": 1e+21}, "seebeck_coefficient_at_that_power_factor_microvolt_per_K": {"300 K": -129, "600 K": -171, "900 K": -203}, "gap_of_these_bands_eV": 3.48}, "structure": {"origin_choice": 2, "cell": {"a": 4.158, "b": 5.33, "c": 9.15}, "sites": [["Dy", "2a", 0.25, 0.25, 0.1219], ["S", "2b", 0.25, 0.75, 0.0717], ["I", "2b", 0.25, 0.75, 0.6379]], "relaxed_in": "r²SCAN+rVV10", "starting_structure": "a calculated one from the Materials Project"}, "ground_state": {"method": "r²SCAN+rVV10", "program": "our DFT code", "energy_above_hull_meV_per_atom": 0, "magnetic_order_without_4f_moments": "none"}, "notes_on_the_results": {"notes": ["The bands are r²SCAN's, corrected by a fit to HSE06's own levels at 60 k-points. Near the edges the fit misses a point that is left out of it by about 2 meV, on average.", "The bands have a gap of 3.48 eV, against a gap of 2.96 eV in r²SCAN. The 4f electrons of Dy are held in the core. That leaves out their moments, which would scatter the carriers, and their levels, which may lie in the gap and trap them.", "Within 0.3 eV of their bottom, the conduction bands have minima at Γ (one valley), at a point near k = (0.25, 0, 0.5) (2 valleys, 0.05 eV higher) and at a point near k = (0.08, 0, 0.17) (2 valleys, 0.25 eV higher). Here k is in the reciprocal axes of the conventional cell. Valleys with a barrier of under 15 meV between them count as one. Where two bands cross, the interpolation can make the crossing look like a valley.", "These bands leave out spin–orbit coupling, which our DFT code can't give with the PAW files that we made to hold 4f in the core. It would change the coefficient wherever it splits or moves a band's edge. In VASP's r²SCAN, the bands have a gap of 2.80 eV with it, and a gap of 2.98 eV without.", "The sums count the calculated bands' states within 1.2 eV of the band edges, with BoltzTraP2's limit on the Fermi function's argument (fd._FD_XMAX) set to 60. For the second set, our script finds the mean squared velocity at each energy in bins of 0.005 meV, on up to eight randomly shifted k-meshes.", "BoltzTraP2 interpolated the bands from 905 k-points that symmetry leaves distinct, and misses further points near the edges by about 1 meV. The crystal's lattice planes lie up to 9.1 Å apart, so each k-point near a band edge was put on a line of 12 across the zone, at right angles to those planes. As a check, the sums were repeated with lines of half as many, and with a Fourier series that is smoother from one line to the next, each time with other random shifts. That changes the given tables of Seebeck coefficients and conductivities by 2% or less, with a coefficient's size taken as at least 86 μV/K and at most 500.", "The highest power factor is sought among the dopings of 10¹⁷ to 10²¹ per cm³ that give the coefficient the carriers' own sign, and leave the Fermi level within 0.5 eV of the gap. At 600 and 900 K it is still rising at one of those limits.", "The remaining notes are on the crystal's structure and ground state.", "The ground state's band edges weren't searched for again with spin–orbit coupling, so its gap with that may be too wide."]}, "run_times": {"this_property": ["Our DFT code, r²SCAN single point, 2 runs (6 atoms): 4 s (48 k-points) and 6 s (180 k-points) on 4 vCPUs (AMD EPYC).", "Our DFT code, r²SCAN single point with band energies, 8 runs (6 atoms, 48 k-points): from 5 s (bands at 24 k-points) to 30 s (bands at 188 k-points) on 4 vCPUs, summing to 1.9 min.", "Our DFT code, r²SCAN single point with band energies (6 atoms, 48 k-points, bands at 261 k-points): 10 s on 16 vCPUs (Intel Xeon).", "Gaussian-process model of a hybrid's correction to the bands, 3 runs: 1 to 2 s each on 4 vCPUs (AMD EPYC), summing to 5 s.", "Our DFT code, HSE06 single point with band energies, 2 runs (6 atoms, 30 k-points, light settings): 95 s (bands at 20 k-points) and 2.6 min (bands at 28 k-points) on 16 vCPUs (Intel Xeon).", "Our DFT code, r²SCAN single point with band energies, 2 runs (6 atoms, 48 k-points): 39 s (bands at 231 k-points) and 47 s (bands at 232 k-points) on 16 vCPUs (Intel Xeon).", "BoltzTraP2, band interpolation and Boltzmann transport, 3 runs (6 atoms, 9 bands): from 20 s (713 irreducible k-points) to 29 s (905 irreducible k-points) on 4 vCPUs (AMD EPYC), summing to 76 s.", "BoltzTraP2, band interpolation and search for valleys (6 atoms, 9 bands, 448 irreducible k-points): 3 s on 4 vCPUs (AMD EPYC).", "Together these used 1.8 vCPU-hours."]}}